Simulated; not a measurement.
{"formula": "Sc2AgAl9", "space_group": "P4/mmm", "property": "relaxed structure and formation energy", "method": {"name": "r²SCAN", "program": "dft", "known_error": "On alloys and other crystals with few anions or none in our tests, it missed measured formation enthalpies by 0.05 eV per atom and volumes by 1.5% on average. Its competing phases and elements may have used any of our builds. Put on one zero, their energies agreed within 0.13 meV per atom in nine of ten, but about one magnetic run in fifty ended in another state."}, "notes": ["A learned potential took the relaxation's first steps, and DFT finished it. No distortion of lower symmetry was looked for, except any that an order of spins or orbitals brings, so the crystal may be unstable against one.", "The hull is built from a list of measured and predicted phases of these elements, in the same method. Most of those were relaxed by a learned potential and then loosely by DFT, which in a few left the potential's cell as it was.", "In our tests the cohesive energies of 22 transition metals missed by 0.4 eV per atom on average, and a compound carries its elements' errors in proportion.", "The states at the Fermi level are averaged over about 0.1 eV.", "A label such as Al1 counts that element's sites, in the structure's order.", "The formation energy is relative to hcp Sc (ferromagnetic in r²SCAN, unlike the real metal; the moments lower that metal by about 40 meV per Sc atom), fcc Ag and fcc Al.", "Our list of phases has no other structure of this formula, so none was compared."], "values": {"formation_energy_eV_per_atom": -0.27, "energy_above_hull_meV_per_atom": 57, "cohesive_energy_eV_per_atom": 3.87, "band_gap_eV": 0.0, "states_at_fermi_level_per_eV_per_atom": 0.33, "unenhanced_sommerfeld_coefficient_mJ_per_K2_per_mol_of_atoms": 0.78, "density_g_per_cm3": 3.61, "volume_Å3_per_atom": 16.89, "magnetic_order": "none", "dimensions_of_bonding": 3, "is_polar": false, "nearest_neighbours_Å": {"Ag–Al": 2.84, "Al–Al": 2.84, "Sc–Al": 2.88}, "neighbours": {"Sc": "12 Al (8 at 2.88 and 4 at 2.92 Å) [cuboctahedron]", "Ag": "12 Al (8 at 2.84 and 4 at 2.88 Å) [cuboctahedron]", "Al1": "8 Al at 2.84 Å and 4 Ag at 2.88 Å [cuboctahedron]", "Al2": "8 Al at 2.88 Å and 4 Sc at 2.88 Å [cuboctahedron]", "Al3": "4 Sc at 2.88 Å and 8 Al (4 at 2.88 and 4 at 2.92 Å) [cuboctahedron]", "Al4": "2 Ag at 2.84 Å, 8 Al (2 at 2.84, 4 at 2.88 and 2 at 2.92 Å) and 2 Sc at 2.92 Å [cuboctahedron]"}, "lowest_mixture_of_other_formulas": [{"formula": "ScAl3", "space_group": "Pm-3m", "share_of_atoms": 0.667, "formation_energy_eV_per_atom": -0.481, "structure_is_from": "the Materials Project"}, {"formula": "AgAl", "space_group": "Pmmn", "share_of_atoms": 0.167, "formation_energy_eV_per_atom": -0.043, "structure_is_from": "Alexandria"}, {"formula": "Al", "share_of_atoms": 0.167}], "energy_above_that_mixture_meV_per_atom": 57}, "structure": {"cell": {"a": 4.07, "c": 12.238}, "sites": [["Sc", "2g", 0, 0, 0.3331], ["Ag", "1a", 0, 0, 0], ["Al", "1c", 0.5, 0.5, 0], ["Al", "2e", 0, 0.5, 0.5], ["Al", "2h", 0.5, 0.5, 0.3333], ["Al", "4i", 0, 0.5, 0.1624]], "relaxed_in": "r²SCAN", "before_relaxation": {"source": "a calculated one from the Alexandria database", "space_group": "P4/mmm", "cell": {"a": 4.088, "c": 12.355}, "sites": [["Sc", "2g", 0, 0, 0.3341], ["Ag", "1a", 0, 0, 0], ["Al", "1c", 0.5, 0.5, 0], ["Al", "2e", 0, 0.5, 0.5], ["Al", "2h", 0.5, 0.5, 0.3328], ["Al", "4i", 0, 0.5, 0.1639]]}}, "notes_on_the_results": {"notes": ["No lower state came from starting with parallel or opposed spins."]}, "run_times": {"relaxation_and_ground_state": ["The learned potential PET-MAD, first guess at the structure, which DFT may not use (12 atoms): 18 s on 4 vCPUs (AMD EPYC).", "r²SCAN single point, 6 runs (12 atoms): from 8 s (144 k-points, light settings) to 16 s (144 k-points, spin-polarised, light settings) on 4 vCPUs (AMD EPYC), summing to 76 s.", "r²SCAN single point, 4 runs (24 atoms, 72 k-points, spin-polarised, light settings): 11 to 14 s each on 16 vCPUs (AMD EPYC), summing to 47 s.", "r²SCAN relaxation (12 atoms, 243 k-points, 5 steps): 8 s on 16 vCPUs (AMD EPYC).", "r²SCAN single point with band energies (12 atoms, 256 k-points, bands at 130 k-points): 8 s on 16 vCPUs (AMD EPYC).", "Together these used 23 vCPU-minutes."]}}